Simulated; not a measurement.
{"formula": "HfPSe", "space_group": "Immm", "property": "electric field gradients and quadrupole couplings", "method": {"name": "r²SCAN", "program": "dft", "known_error": "In our tests on 74 crystals, 83 quadrupole couplings of various elements lay typically 10% from the measured ones, and within 25% four times in five, though small ones can be far off."}, "notes": ["The gradients are for atoms at rest. Vzz is the tensor's principal value of largest size. A coupling is the size of eQVzz/h, for the isotope's tabulated quadrupole moment Q (Stone, IAEA, INDC(NDS)-0833, 2021).", "Spin–orbit coupling is left out, which can move the gradients at and beside Hf. In our tests it moved some heavy elements' by next to nothing, and Bi's in Bi₂Se₃ by over half."], "caution": "Some of these results are doubtful; see the notes after them.", "structure": {"cell": {"a": 3.575, "b": 5.009, "c": 12.656}, "sites": [["Hf", "4i", 0, 0, 0.3738], ["P", "4g", 0, 0.2292, 0], ["Se", "4j", 0.5, 0, 0.2118]], "relaxed_in": "r²SCAN", "starting_structure": "a calculated one from the Alexandria database"}, "values": {"sites": {"Hf": {"Vzz_1e21_V_per_m2": -6.95, "asymmetry": 0.47, "Vzz_axis": "along c", "isotope": "177Hf", "quadrupole_coupling_size_MHz": 566, "highest_NQR_line_MHz": 118}, "P": {"Vzz_1e21_V_per_m2": 9.07, "asymmetry": 0.39}, "Se": {"Vzz_1e21_V_per_m2": -2.06, "asymmetry": 0.9}}}, "ground_state": {"method": "r²SCAN", "program": "dft", "energy_above_hull_meV_per_atom": 48, "magnetic_order": "none"}, "notes_on_the_results": {"notes": ["At P and Se, a coarser mesh of k-points may change the gradient by up to a quarter, or by 0.04 × 10²¹ V/m² where it is small.", "Where the asymmetry is near 1, Vzz's sign and axis say little."]}, "run_times": {"this_property": ["r²SCAN single point with electric field gradients, 2 runs (6 atoms): 13 s (1,875 k-points) and 27 s (3,840 k-points) on 16 vCPUs."]}}